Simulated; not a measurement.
{"material": "Hf0.5Zr0.5O2, as a (111) film at 0% biaxial strain", "wanted": "its permittivity, stiffness and piezoelectric constants", "series": ["Hf0.5Zr0.5O2, in a cell of 32 formula units, as a film at 0% strain: the film's plane changes", "Fluorite oxides, in a cell of 32 formula units, as a (111) film at 0% strain: the host changes", "Hf0.5Zr0.5O2, in a cell of 32 formula units, as a (111) film: the strain changes"], "method": "Plane-wave PAW DFT in our DFT code, at 0 K, in a neutral periodic cell of 32 formula units, Hf16Zr16O64, with a smooth cutoff centred at 570 eV (510 in HSE06). Structures were searched with the learned potential PET-MAD, and relaxed on the forces of r²SCAN+rVV10. The cations are in one fixed quasi-random arrangement. The film is a bulk cell with no surfaces, whose plane is held at this strain from the same composition's stress-free polar phase (positive is tensile). It can stretch and shear out of that plane. The other phases are clamped to that plane, each in the lowest of the orientations that fit it best. One that wasn't found may last in an orientation that fits less well. Values in r²SCAN, PBEsol and LDA are each relaxed again in that functional, on its own lattice. Gaps are between the last filled and the first empty level on four k-points that include Γ, after a search for lower electronic states, and HSE06's are on the r²SCAN+rVV10 structures. Optical permittivities and Born charges are by perturbation theory, on k-points that our DFT code refines. The ions' harmonic response, the stiffness and the Berry phases are by finite differences on the k-point (¼, ¼, ¼).", "definitions": "Permittivities are relative and at fixed strain, stiffnesses are at fixed field, and piezoelectric constants are the proper ones. All are those of one domain, with no part from moving walls, hopping defects or a change of phase. Axes 1, 2 and 3 are x, y and z, which lie along or near each cell's a, b and c. In the polar phase a is the long axis, and c points along the polarisation as counted from the fluorite structure. The tetragonal phase has a cell like the fluorite's, and its fourfold axis is that of its largest shift, which is usually a. d33f is along the normal of the film, with the plane across it clamped. A mean is a third of the trace. Stiffnesses are the slopes of the stress in the strained state, and C13 is that of σ3. The effective polar frequency is that at which one vibration with all the Born charges' strength would give the ions' part of the permittivity. The shifts are means along axis 3, for a field or a strain along it, and linearity is tested only there. Coordinations are Hoppe's effective ones.", "known_errors": ["Mean errors of r²SCAN+rVV10 against measurements at room temperature, with marks that were set beforehand: monoclinic and polar fluorites' static permittivity, 17% on 4 values (mark 25%); bulk yttria-stabilised zirconia's static permittivity, 21% on 4 values (mark 20%) and 44% on 1 change with doping, which misses; doped tetragonal and cubic films' static permittivity, 41% on 6 values (mark 25%), which misses; yttria-stabilised zirconia's optical permittivity, 9% on 1 value (mark 10%).", "For HfO2 and its alloys alone, the sizes were off by these amounts: static permittivity −31 to +145% (8 values).", "For ZrO2 and its alloys alone, the sizes were off by these amounts: static permittivity −11 to +27% (6 values); optical permittivity +9% (1 value).", "Laboratories differ by up to about half on these permittivities. Stiffnesses, piezoelectric constants, strained films and uncompensated vacancies weren't checked against measurements.", "Against denser k-meshes, in one or two doped cells, the semilocal permittivities, stiffnesses and e33 moved by 0.2% at most, and the shears' e by under 2%, but the one k-point splits tetragonal HfO2's two equal principal values by up to 6%.", "In 16 polar cells VASP, along our DFT code's patterns of shifts, differed on average by 2.9% in the ions' part of ε33, 3.7% in e33 and 0.6% in C33.", "In 3 doped hafnias, the standard deviation between two or three quasi-random arrangements was 0 to 2% in the monoclinic phase's mean static permittivity, 1 to 5% in the polar one's, 18 to 39% in the tetragonal one's and 7 to 43% in e33.", "In 5 doped zirconias, the standard deviation between two or three quasi-random arrangements was 0 to 1% in the monoclinic phase's mean static permittivity, 1 to 10% in the polar one's, 2 to 7% in the tetragonal one's and 3 to 32% in e33."], "doubts": ["Some of these results are doubtful; see the notes after them."], "phases": {"polar orthorhombic (Pca2₁)": {"mean_static_permittivity": {"r²SCAN+rVV10": 22.9, "r²SCAN": 23.6, "PBEsol": 24.2, "LDA": 22.7}, "static_permittivity_normal_to_the_film": {"r²SCAN+rVV10": 23.0, "r²SCAN": 23.7, "PBEsol": 24.3, "LDA": 22.8}, "static_permittivity_11_22_33": {"r²SCAN+rVV10": [20.0, 24.8, 23.8], "r²SCAN": [20.5, 25.8, 24.5], "PBEsol": [21.3, 26.8, 24.6], "LDA": [20.1, 25.1, 23.0]}, "mean_optical_permittivity": {"r²SCAN+rVV10": 4.9, "r²SCAN": 4.88, "PBEsol": 5.33, "LDA": 5.33}, "e33_C_per_m2": {"r²SCAN+rVV10": -1.51, "r²SCAN": -1.37, "PBEsol": -1.44, "LDA": -1.61}, "e31_C_per_m2": {"r²SCAN+rVV10": -1.6, "r²SCAN": -1.86, "PBEsol": -1.54, "LDA": -1.23}, "e32_C_per_m2": {"r²SCAN+rVV10": -1.65, "r²SCAN": -1.65, "PBEsol": -1.58, "LDA": -1.52}, "e15_C_per_m2": {"r²SCAN+rVV10": -0.24, "r²SCAN": -0.29, "PBEsol": -0.24, "LDA": -0.17}, "e24_C_per_m2": {"r²SCAN+rVV10": 0.68, "r²SCAN": 0.68, "PBEsol": 0.73, "LDA": 0.74}, "d33f_pm_per_V": {"r²SCAN+rVV10": -2.18, "r²SCAN": -2.38, "PBEsol": -2.06, "LDA": -1.77}, "C11_C22_C33_GPa": {"r²SCAN+rVV10": [396, 405, 391], "r²SCAN": [374, 404, 395], "PBEsol": [382, 389, 377], "LDA": [419, 407, 388]}, "C23_C13_C12_GPa": {"r²SCAN+rVV10": [131, 116, 154], "r²SCAN": [130, 108, 143], "PBEsol": [129, 116, 151], "LDA": [137, 133, 171]}, "C44_C55_C66_GPa": {"r²SCAN+rVV10": [93, 95, 135], "r²SCAN": [92, 89, 130], "PBEsol": [87, 89, 128], "LDA": [92, 98, 138]}, "gap_eV": {"r²SCAN+rVV10": 4.58, "r²SCAN": 4.58, "PBEsol": 4.03, "LDA": 4.05, "HSE06": 5.72}, "lattice_constants_A": {"r²SCAN+rVV10": [5.249, 5.041, 5.063], "r²SCAN": [5.265, 5.052, 5.078], "PBEsol": [5.241, 5.035, 5.056], "LDA": [5.197, 4.998, 5.014]}, "what_explains_them_in_r²SCAN+rVV10": {"volume_per_cation_site_A3": 33.5, "density_g_per_cm3": 8.271, "by_element": {"Hf": {"coordination": 6.8, "bond_A": 2.133, "bader_charge_e": 2.73, "mean_born_charge_e": 5.25, "shift_against_O_pm_per_MV_per_cm": 0.73, "shift_against_O_pm_per_percent_of_strain": -1.07}, "Zr": {"coordination": 6.8, "bond_A": 2.146, "bader_charge_e": 2.69, "mean_born_charge_e": 5.33, "shift_against_O_pm_per_MV_per_cm": 0.79, "shift_against_O_pm_per_percent_of_strain": -1.14}, "O": {"coordination": 3.4, "bond_A": 2.138, "bader_charge_e": -1.36, "mean_born_charge_e": -2.65}}, "mean_stress_in_the_plane_GPa": 0.1, "anions'_mean_polar_shift_A": 0.288, "effective_polar_frequency_per_cm": 310, "ions'_part_of_the_permittivity_33": {"linear": 18.9, "between fields of ±1 MV/cm": 18.9}, "with_the_ions_clamped": {"e33_C_per_m2": 0.64, "C33_GPa": 439}, "ions'_part_of_e33_C_per_m2": {"linear": -2.16, "between strains of ±0.5%": -2.16}}}, "tetragonal (P4₂/nmc)": {"orientation": "It has its fourfold axis at about 55° to the film's normal.", "mean_static_permittivity": {"r²SCAN+rVV10": 61.1, "r²SCAN": 77.4, "PBEsol": 64.0, "LDA": 47.3}, "static_permittivity_normal_to_the_film": {"r²SCAN+rVV10": 66.4, "r²SCAN": 85.7, "PBEsol": 68.5, "LDA": 48.3}, "static_permittivity's_principal_values": {"r²SCAN+rVV10": [17.5, 73.4, 92.5], "r²SCAN": [17.5, 93.1, 121.6], "PBEsol": [18.7, 77.6, 95.8], "LDA": [19.0, 56.9, 65.8]}, "mean_optical_permittivity": {"r²SCAN+rVV10": 4.93, "r²SCAN": 4.91, "PBEsol": 5.38, "LDA": 5.4}, "gap_eV": {"r²SCAN+rVV10": 4.83, "r²SCAN": 4.84, "PBEsol": 4.23, "LDA": 4.17, "HSE06": 5.94}, "lattice_constants_A": {"r²SCAN+rVV10": [5.199, 5.062, 5.063], "r²SCAN": [5.22, 5.073, 5.075], "PBEsol": [5.184, 5.055, 5.056], "LDA": [5.123, 5.016, 5.018]}, "share_of_Hf_and_Zr_with_eight_bonds_of_those_that_vacancies_allow": {"r²SCAN+rVV10": 1.0, "r²SCAN": 1.0, "PBEsol": 1.0, "LDA": 1.0}, "what_explains_them_in_r²SCAN+rVV10": {"angles_deg": [89.7, 90.6, 90.3], "volume_per_cation_site_A3": 33.31, "density_g_per_cm3": 8.317, "by_element": {"Hf": {"coordination": 6.6, "bond_A": 2.14, "bader_charge_e": 2.74, "mean_born_charge_e": 5.32, "shift_against_O_pm_per_MV_per_cm": 3.26}, "Zr": {"coordination": 6.6, "bond_A": 2.153, "bader_charge_e": 2.7, "mean_born_charge_e": 5.4, "shift_against_O_pm_per_MV_per_cm": 2.98}, "O": {"coordination": 3.3, "bond_A": 2.146, "bader_charge_e": -1.36, "mean_born_charge_e": -2.68}}, "mean_stress_in_the_plane_GPa": 0.2, "anions'_mean_tetragonal_shift_along_a_b_c_A": [0.27, 0.0, 0.0], "effective_polar_frequency_per_cm": 176, "ions'_part_of_the_permittivity_33": {"linear": 78.3, "between fields of ±1 MV/cm": 77.4}}}, "monoclinic (P2₁/c)": {"orientation": "It has its long axis (when stress-free) at about 55° to the film's normal, its twofold axis at about 55° to the film's normal and the normal within its acute angle.", "mean_static_permittivity": {"r²SCAN+rVV10": 25.2, "r²SCAN": 26.0, "PBEsol": 25.2, "LDA": 23.5}, "static_permittivity_normal_to_the_film": {"r²SCAN+rVV10": 21.6, "r²SCAN": 22.0, "PBEsol": 22.1, "LDA": 21.0}, "static_permittivity's_principal_values": {"r²SCAN+rVV10": [16.0, 23.5, 36.1], "r²SCAN": [16.3, 24.3, 37.5], "PBEsol": [16.8, 24.0, 34.9], "LDA": [16.2, 22.5, 31.6]}, "mean_optical_permittivity": {"r²SCAN+rVV10": 4.71, "r²SCAN": 4.69, "PBEsol": 5.11, "LDA": 5.12}, "gap_eV": {"r²SCAN+rVV10": 4.86, "r²SCAN": 4.82, "PBEsol": 4.25, "LDA": 4.29, "HSE06": 5.99}, "lattice_constants_A": {"r²SCAN+rVV10": [5.072, 5.179, 5.398], "r²SCAN": [5.085, 5.191, 5.419], "PBEsol": [5.071, 5.174, 5.393], "LDA": [5.03, 5.137, 5.339]}, "what_explains_them_in_r²SCAN+rVV10": {"angles_deg": [84.9, 88.3, 90.5], "volume_per_cation_site_A3": 35.29, "density_g_per_cm3": 7.85, "by_element": {"Hf": {"coordination": 6.3, "bond_A": 2.118, "bader_charge_e": 2.73, "mean_born_charge_e": 5.24, "shift_against_O_pm_per_MV_per_cm": 0.51}, "Zr": {"coordination": 6.2, "bond_A": 2.129, "bader_charge_e": 2.69, "mean_born_charge_e": 5.31, "shift_against_O_pm_per_MV_per_cm": 0.51}, "O": {"coordination": 3.2, "bond_A": 2.127, "bader_charge_e": -1.36, "mean_born_charge_e": -2.64}}, "mean_stress_in_the_plane_GPa": 3.1, "effective_polar_frequency_per_cm": 286, "ions'_part_of_the_permittivity_33": {"linear": 12.8, "between fields of ±1 MV/cm": 12.8}}}}, "r²SCAN+rVV10_structure_of_the_polar_phase": {"cell_A": [[10.499, 0.003, 0.001], [-0.002, 10.082, 0.001], [-0.002, 0.003, 10.127]], "fractional_positions": {"Hf": "0.9841 0.9911 0.9999; 0.9841 0.9906 0.5002; 0.0166 0.7594 0.2506; 0.9839 0.4910 0.4994; 0.0159 0.2589 0.7496; 0.7338 0.7581 0.5000; 0.7340 0.2589 0.5003; 0.5161 0.7583 0.7496; 0.5158 0.7584 0.2498; 0.4836 0.4912 0.9997; 0.4838 0.4914 0.4999; 0.5160 0.2595 0.7499; 0.2662 0.9905 0.2499; 0.2341 0.7593 0.0004; 0.2341 0.7588 0.4998; 0.2339 0.2583 0.9994", "Zr": "0.0157 0.7585 0.7497; 0.9855 0.4915 0.0005; 0.0161 0.2575 0.2499; 0.7657 0.9922 0.7498; 0.7661 0.9909 0.2510; 0.7342 0.7583 0.0004; 0.7654 0.4914 0.7497; 0.7656 0.4919 0.2507; 0.7348 0.2589 0.0003; 0.4841 0.9914 0.0001; 0.4847 0.9908 0.5006; 0.5151 0.2588 0.2503; 0.2655 0.9915 0.7505; 0.2660 0.4919 0.7499; 0.2657 0.4924 0.2498; 0.2339 0.2580 0.5002", "O": "0.8670 0.8565 0.8751; 0.8832 0.8551 0.6237; 0.8676 0.8537 0.3753; 0.8850 0.8552 0.1252; 0.9345 0.5894 0.8184; 0.8173 0.5894 0.5671; 0.9356 0.5895 0.3184; 0.8162 0.5890 0.0680; 0.8674 0.3549 0.8736; 0.8836 0.3543 0.6239; 0.8663 0.3552 0.3755; 0.8837 0.3554 0.1247; 0.9348 0.0901 0.8194; 0.8164 0.0892 0.5669; 0.9354 0.0879 0.3197; 0.8168 0.0887 0.0686; 0.6158 0.8940 0.8741; 0.6336 0.8926 0.6247; 0.6167 0.8929 0.3750; 0.6330 0.8937 0.1254; 0.6841 0.6612 0.8179; 0.5672 0.6591 0.5694; 0.6843 0.6615 0.3191; 0.5657 0.6595 0.0701; 0.6157 0.3949 0.8748; 0.6330 0.3938 0.6244; 0.6166 0.3945 0.3760; 0.6328 0.3953 0.1245; 0.6835 0.1616 0.8176; 0.5664 0.1605 0.5694; 0.6849 0.1608 0.3199; 0.5667 0.1601 0.0689; 0.3667 0.8539 0.8746; 0.3833 0.8532 0.6245; 0.3664 0.8543 0.3741; 0.3826 0.8543 0.1251; 0.4353 0.5893 0.8188; 0.3169 0.5894 0.5672; 0.4355 0.5896 0.3191; 0.3166 0.5899 0.0671; 0.3671 0.3546 0.8746; 0.3844 0.3553 0.6245; 0.3668 0.3562 0.3747; 0.3834 0.3554 0.1233; 0.4343 0.0898 0.8177; 0.3160 0.0883 0.5679; 0.4342 0.0880 0.3175; 0.3154 0.0895 0.0690; 0.1167 0.8946 0.8759; 0.1333 0.8940 0.6239; 0.1171 0.8951 0.3750; 0.1336 0.8951 0.1252; 0.1846 0.6607 0.8205; 0.0677 0.6593 0.5679; 0.1847 0.6622 0.3186; 0.0670 0.6611 0.0704; 0.1167 0.3934 0.8744; 0.1322 0.3944 0.6244; 0.1161 0.3948 0.3747; 0.1347 0.3933 0.1240; 0.1843 0.1615 0.8183; 0.0657 0.1590 0.5700; 0.1849 0.1597 0.3181; 0.0666 0.1600 0.0671"}}, "notes_on_the_results": {"doubts": ["The methods disagree widely on the tetragonal phase's mean static permittivity: from 47.3 to 77.4.", "In every method the monoclinic cell lies 27 to 32% of the way from the pure phase to the tetragonal phase, so its permittivity can be far from an undistorted one's."]}, "run_times": ["one phase's search with PET-MAD, and its r²SCAN+rVV10 relaxations in our DFT code, 3 runs (96 atoms): 60 to 85 s each on 4 vCPUs (AMD EPYC).", "one phase's r²SCAN+rVV10 relaxations in our DFT code as a clamped film, with starts and steps from PET-MAD, 3 runs (96 atoms): 72 to 293 s each on 4 vCPUs (AMD EPYC).", "r²SCAN+rVV10 relaxations and responses to fields and strains, for 3 phases, in our DFT code (96 atoms): 3,238 s on 16 vCPUs (AMD EPYC).", "the phases relaxed again in r²SCAN, in our DFT code, with steps from PET-MAD (96 atoms): 209 s on 4 vCPUs (AMD EPYC).", "r²SCAN relaxations and responses to fields and strains, for 3 phases, in our DFT code (96 atoms): 2,193 s on 8 vCPUs (AMD EPYC).", "the phases relaxed again in PBEsol, in our DFT code, with steps from PET-MAD (96 atoms): 166 s on 4 vCPUs (AMD EPYC).", "PBEsol relaxations and responses to fields and strains, for 3 phases, in our DFT code (96 atoms): 1,683 s on 8 vCPUs (AMD EPYC).", "the phases relaxed again in LDA, in our DFT code, with steps from PET-MAD (96 atoms): 245 s on 4 vCPUs (AMD EPYC).", "LDA relaxations and responses to fields and strains, for 3 phases, in our DFT code (96 atoms): 1,410 s on 8 vCPUs (AMD EPYC).", "HSE06 single points in our DFT code, with a search for lower electronic states (96 atoms): 28 s on one H200."]}